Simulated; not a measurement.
{"formula": "Co5NiIr6", "space_group": "Immm", "property": "magnetic ground state among collinear orders", "method": {"name": "r²SCAN", "program": "dft", "known_error": "On metals of V to Ni other than oxides and halides in our tests, it told rightly whether a magnet has a net moment or is an antiferromagnet in 82 of 96, made strong magnets' net moments 14% too large on average, and gave moments to 13 of 22 that have no magnetic order. Its competing phases and elements may have used any of our builds. Put on one zero, their energies agreed within 0.13 meV per atom in nine of ten, but about one magnetic run in fifty ended in another state."}, "notes": ["The moments are spins alone, and a site's is that within a sphere whose radius is about 0.4 of its atom's shortest bond.", "A label such as Co1 counts that element's sites, in the structure's order.", "The values with spin–orbit coupling rest on a further run, with no atom moved and the spins started along c. All the others leave it out.", "r²SCAN puts the magnetic metals Cr, Fe and Co too low in energy beside many of their compounds, so one that has been made can seem unstable, most of all where that element is among its competing phases.", "Plain r²SCAN's moments in the antiferromagnetic metals that we tested were about right where the measured ones are large, but 1 to 2 μB too high where those are about 2 μB or less. Plain r²SCAN also gives moments, small or large, to many metals that have no magnetic order."], "caution": "Some of these results are doubtful; see the notes after them.", "structure": {"cell": {"a": 3.786, "b": 7.048, "c": 11.366}, "sites": [["Co", "2a", 0, 0, 0], ["Co", "4i", 0, 0, 0.3302], ["Co", "4j", 0.5, 0, 0.1669], ["Ni", "2d", 0.5, 0, 0.5], ["Ir", "4h", 0, 0.2487, 0.5], ["Ir", "8l", 0, 0.2507, 0.1661]], "relaxed_in": "r²SCAN", "starting_structure": "a calculated one from the Alexandria database"}, "values": {"magnetic_order": "antiferromagnetic", "kind_of_order_is_decided_in_this_method": true, "net_moment_μB_per_formula_unit": 0.0, "site_moments_μB": {"Co1": [2.08, -2.08], "Co2": [2.12, -2.12], "Co3": [1.8, -1.8], "Ni": [0.59, -0.59]}, "with_spin_orbit": {"sizes_of_spin_moments_μB": {"Co": {"from": 1.76, "to": 2.1}, "Ni": 0.56}}, "without_it_on_the_same_k_points": {"sizes_of_spin_moments_μB": {"Co": {"from": 1.78, "to": 2.13}, "Ni": 0.59}}, "list_of_orders": [{"order": "the ground state's order (spins opposed in none of the Co1–Co3 pairs at 2.64 Å, none of the Co2–Ni pairs at 2.68 Å, all of the Co1–Ni pairs at 3.58 Å and all of the Co2–Co3 pairs at 3.59 Å)", "energy_meV_per_magnetic_atom": -45}, {"order": "spins opposed in half of the Co1–Co3 pairs at 2.64 Å, half of the Co2–Ni pairs at 2.68 Å, none of the Co1–Ni pairs at 3.58 Å and none of the Co2–Co3 pairs at 3.59 Å (0.4 μB on Ni)", "energy_meV_per_magnetic_atom": -30}, {"order": "spins opposed in none of the Co1–Co3 pairs at 2.64 Å and half of the Co2–Co3 pairs at 3.59 Å (no moment on Ni)", "energy_meV_per_magnetic_atom": -15.0}, {"order": "spins opposed in all of the Co1–Co3 pairs at 2.64 Å, none of the Co2–Ni pairs at 2.68 Å, none of the Co1–Ni pairs at 3.58 Å and all of the Co2–Co3 pairs at 3.59 Å (0.3 μB on Ni)", "energy_meV_per_magnetic_atom": -9.2}, {"order": "parallel spins", "energy_meV_per_magnetic_atom": 0}]}, "ground_state": {"method": "r²SCAN", "program": "dft", "energy_above_hull_meV_per_atom": 67}, "notes_on_the_results": {"notes": ["By their coarse meshes of k-points, the list's energies can be several meV off.", "Spins are parallel out to 2.70 Å, and opposed in all of the Co1–Ni pairs at 3.52 Å and in all of the Co2–Co3 pairs at 3.52 Å. The spins form alternating (010) layers, 3.5 Å apart.", "This is the lowest state found from 27 collinear starts. The list's distances and energies, per Co or Ni atom, are from rougher runs with fewer k-points, on the structure relaxed from parallel spins. With the two compared states relaxed and with the full k-points, this state lies 53 meV per Co or Ni atom below parallel spins. The list leaves out further states, from −12.8 up."]}}